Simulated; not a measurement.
{"formula": "CaAl2O4", "space_group": "P2_1/m", "property": "surface energy and band edges", "of": {"face": "(0 1 0)", "termination": "CaAl2O4, with CaAl2O4 at 1.88 Å beneath it as cut"}, "method": {"name": "r²SCAN on a slab, with HSE06 for the band edges that are marked so", "program": "dft", "known_error": "In our tests on ten faces, ionisation energies were on average 0.4 eV off in HSE06 and 0.8 in r²SCAN, and up to 1.1 and 1.7 too low (MgO), and seven faces' affinities 0.3 and 0.4 eV off on average, and up to 0.9 and 1.2; the surface energy is untested."}, "notes": ["The band edges are the crystal's own, and leave out the face's states in the gap.", "The cut breaks 10.4 Al–O (1.90 to 1.92 Å) and 10.4 Ca–O (2.46 to 2.47 Å) bonds per nm², for the two new faces together.", "The slab is bare and stoichiometric. A learned potential (PET-OMat) chose its cut and starting positions, from which r²SCAN relaxed it, with its middle held. A reconstruction may have been missed.", "The remaining notes are on the crystal's structure and ground state.", "The gap in r²SCAN is typically 20 to 30% too narrow, by our tests."], "values": {"surface_energy_J_per_m2": 1.11, "ionisation_energy_eV": 5.61, "electron_affinity_eV": -0.09, "ionisation_energy_hse06_eV": 6.31, "electron_affinity_hse06_eV": -0.58, "gap_at_face_eV": 4.7, "empty_surface_states_below_conduction_bottom_eV": 1.0, "tensile_surface_stress_averaged_over_directions_N_per_m": 2.6, "outer_atoms_move_out_from_slab_middle_A": {"Ca": 0.04, "Al": {"least": -0.16, "greatest": -0.04}, "O": 0.03}}, "structure": {"cell": {"a": 5.559, "b": 3.761, "c": 7.052, "beta": 101.4}, "sites": [["Ca", "2e", 0.2313, 0.25, 0.4282], ["Al", "2e", 0.3464, 0.25, 0.8712], ["Al", "2e", 0.8442, 0.25, 0.8877], ["O", "2e", 0.0424, 0.25, 0.6969], ["O", "2e", 0.1433, 0.25, 0.0746], ["O", "2e", 0.5568, 0.25, 0.6934], ["O", "2e", 0.6421, 0.25, 0.0715]], "relaxed_in": "r²SCAN", "starting_structure": "a calculated one from the Materials Project", "slab": {"atoms": 70, "thickness_A": 18.8, "surface_cell": {"a": 5.56, "b": 7.05, "gamma": 101.4}}}, "ground_state": {"method": "r²SCAN", "program": "dft", "energy_above_hull_meV_per_atom": 0, "magnetic_order": "none"}, "run_times": {"this_property": ["The learned potential PET-OMat, first guess at the structure, which DFT may not use (14 atoms): 8 s on 4 vCPUs (Intel Xeon).", "The learned potential PET-OMat, screening and relaxations of candidate slabs, 3 runs (at most 128 atoms): from 39 s (1 face) to 5.5 min (15 faces) on 16 vCPUs, summing to 6.8 min.", "r²SCAN relaxation in a fixed cell, 6 runs (cell with vacuum): from 13 s (28 atoms, 15 k-points, 5 steps) to 2.0 min (42 atoms, 10 k-points, 5 steps) on 16 vCPUs, summing to 4.6 min.", "r²SCAN single point, 5 runs (cell with vacuum): from 11 s (42 atoms, 18 k-points) to 22 s (70 atoms, 18 k-points) on 16 vCPUs (AMD EPYC), summing to 74 s.", "r²SCAN single point, 7 runs: from 10 s (14 atoms, 84 k-points) to 73 s (42 atoms, 6 k-points, cell with vacuum) on 4 vCPUs, summing to 3.6 min.", "r²SCAN single point with band energies, 3 runs (cell with vacuum): from 19 s (42 atoms, 24 k-points, bands at 33 k-points) to 47 s (70 atoms, 12 k-points, bands at 29 k-points) on 16 vCPUs (AMD EPYC), summing to 1.9 min.", "r²SCAN single point with band energies, 2 runs (14 atoms, bands at 1 k-point): 8 s (36 k-points) and 9 s (48 k-points) on 4 vCPUs (Intel Xeon).", "HSE06 single point with band energies (14 atoms, 36 k-points, bands at 4 k-points): 34 s on 16 vCPUs (AMD EPYC).", "HSE06 single point, 3 runs (cell with vacuum): from 60 s (28 atoms, 12 k-points) to 3.1 min (42 atoms, 8 k-points) on 16 vCPUs (AMD EPYC), summing to 6.2 min.", "Together these used 5.9 vCPU-hours.", "These runs were for 3 cuts of its faces together."]}}